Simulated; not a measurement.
{"material": "amorphous Al₆₂Si₂₈Zr₁₀ oxide", "family": "amorphous high-κ oxides", "design": {"base": "Al", "second": "Si", "second_percent": 28, "third": "Zr", "third_percent": 10, "fourth": null, "fourth_percent": 0, "nitrogen": 0}, "nominal_atomic_percent": {"Al": 23.05, "O": 62.83, "Si": 10.41, "Zr": 3.72}, "method": "One cell of this glass, which learned potentials quenched from the melt and DFT then relaxed. One cell's values scatter about the glass's. Springs kept the hot anions from pairing. So fast a quench leaves more disorder than a real glass has, and the composition may really crystallise or unmix. VASP then calculated the cells in r²SCAN+rVV10 at one k-point, without spin. A cell counts as relaxed if no force is over 0.15 eV/Å. A learned potential proposes how the ions follow a strain or a field, and directions in which it slides are pinned. That can leave one cell's modulus a fifth too high. The moduli are Voigt's averages, an upper bound. Neighbours are counted within 1.32 times the cation's usual distance to its three nearest anions, and their means are over the cations. The mean bond length averages each kind of bond's median. The formation energy is from the elements' crystals and molecules, whose runs had their own cutoff and k-meshes, with no correction. The electrons' responses are plain r²SCAN's. The spectrum is of independent electrons on a finer mesh, with the empty bands raised by HSE06's shift. Tauc's line is fitted where α is 30,000 to 200,000 per cm, and no gap is given where it ends well below the cells' lowest transitions. The index is at 633 nm, from ε∞ in a finite field, with that spectrum's dispersion.", "check_against_measurements": {"summary": "Against measurements on dense films and bulk glasses of oxides and oxynitrides, this method's mean error, and its root-mean-square error in a change, were: density 1% low and 5% (45 cases); Young's modulus 18% low and 21% (29 cases); index 1% high and 3% (34 cases); dielectric constant κ 3% low and 37% (76 cases); Tauc gap 13% low and 23% (31 cases, and 1 with no value). Over amorphous materials of all sorts, they were 1% high and 2% for 50 bond lengths, and 1% high and 13% for 53 coordination numbers. No formation energy or thermal conductivity was compared.", "properties": {"density": {"bar": "met", "least_change_taken_as_resolved": "12%"}, "Young's modulus": {"bar": "missed, with an error in a change of 21% (23% among films), against a bar of 11% and 64% for predicting no change", "least_change_taken_as_resolved": "26%"}, "refractive index": {"bar": "missed, with an error in a change of 4.1% among films, against a bar of 3.5% and 19% for predicting no change", "least_change_taken_as_resolved": "7%"}, "dielectric constant κ": {"bar": "missed, with an error in a change of 37% (45% among films), against a bar of 15% and 90% for predicting no change", "least_change_taken_as_resolved": "57%"}, "Tauc gap": {"bar": "missed, with an error in a change of 23%, against a bar of 9% and 39% for predicting no change", "least_change_taken_as_resolved": "26%"}, "mean bond length": {"bar": "missed, with an error in a change of 2.7% among films, against a bar of 2% and 22% for predicting no change", "least_change_taken_as_resolved": "4%"}, "mean coordination number": {"bar": "missed, with an error in a change of 13% (15% among films), against a bar of 10% and 69% for predicting no change", "least_change_taken_as_resolved": "17%"}}}, "atoms_in_the_cell": {"Al": 24, "O": 64, "Si": 10, "Zr": 4}, "density_g_per_cm3": 3.267, "youngs_modulus_gpa": 124.236, "mean_coordination": 4.553, "mean_bond_length_angstrom": 1.809, "formation_energy_ev_per_atom": -3.172, "static_dielectric_constant": 8.209, "refractive_index": 1.696, "tauc_gap_ev": 5.776, "bulk_modulus_gpa": 77.464, "shear_modulus_gpa": 50.392, "electronic_dielectric_constant": 2.83, "hse06_gap_between_levels_at_gamma_ev": 5.753, "failures": [], "structure_from_the_learned_potential": {"cubic_cell_side_angstrom": 10.583, "positions_angstrom": {"Al": [[7.591, 4.086, 5.362], [5.711, 1.905, 4.457], [4.38, 4.796, 3.411], [7.948, 10.031, 2.443], [9.966, 0.59, 9.305], [9.918, 5.58, 8.877], [10.152, 3.184, 7.863], [9.736, 8.539, 3.726], [7.426, 3.237, 8.178], [8.6, 8.364, 8.178], [6.795, 4.367, 1.159], [6.968, 8.875, 10.309], [2.306, 7.914, 9.895], [0.98, 1.535, 5.59], [10.186, 8.885, 0.488], [2.049, 6.505, 6.759], [3.223, 5.521, 9.095], [4.291, 7.609, 4.617], [1.448, 3.149, 9.745], [5.358, 7.1, 1.883], [3.978, 2.571, 0.371], [7.094, 9.156, 5.471], [6.12, 1.104, 1.385], [9.52, 6.967, 6.005]], "O": [[0.969, 7.827, 0.48], [8.613, 3.536, 1.064], [10.447, 1.821, 2.065], [6.705, 9.856, 1.222], [2.125, 7.04, 8.421], [5.417, 5.311, 2.043], [2.639, 7.755, 5.539], [8.844, 4.207, 8.551], [5.787, 2.897, 1.098], [4.901, 0.959, 10.561], [0.676, 5.929, 5.786], [8.203, 5.526, 1.984], [9.069, 6.93, 4.114], [0.457, 3.203, 6.296], [2.902, 9.51, 9.852], [9.083, 4.941, 5.916], [3.086, 6.527, 0.155], [8.183, 9.471, 4.069], [3.137, 2.51, 1.981], [6.521, 10.019, 9.104], [5.494, 8.644, 5.16], [9.56, 5.981, 10.485], [5.802, 7.477, 0.204], [6.783, 7.522, 2.821], [6.665, 4.212, 6.898], [5.292, 0.971, 2.965], [0.015, 8.522, 5.413], [9.3, 10.216, 7.924], [7.003, 5.328, 4.318], [4.442, 0.4, 7.928], [0.342, 1.982, 8.841], [0.497, 3.792, 0.564], [4.89, 5.979, 8.595], [3.899, 7.564, 2.821], [8.682, 2.134, 7.355], [4.767, 3.456, 4.47], [0.512, 10.307, 10.394], [4.382, 5.883, 4.867], [10.015, 0.747, 5.605], [0.278, 5.558, 2.104], [2.694, 4.972, 2.853], [8.84, 1.222, 10.444], [2.153, 1.004, 6.744], [9.495, 9.191, 2.058], [7.334, 0.129, 6.235], [8.801, 8.805, 10.016], [3.163, 3.888, 9.905], [7.849, 1.24, 2.168], [0.733, 4.486, 8.619], [6.74, 5.029, 10.117], [7.17, 7.441, 8.832], [4.394, 0.947, 5.265], [2.101, 10.091, 4.478], [1.801, 2.077, 4.116], [2.998, 5.138, 7.22], [7.288, 2.516, 4.761], [10.498, 3.957, 3.931], [6.317, 2.125, 8.814], [1.026, 8.012, 3.301], [8.14, 8.077, 6.424], [2.399, 1.62, 10.291], [4.114, 2.774, 7.056], [9.82, 7.007, 7.837], [2.483, 10.428, 1.695]], "Si": [[3.729, 1.233, 6.749], [9.701, 4.936, 1.096], [8.789, 0.641, 6.636], [5.575, 0.714, 9.033], [6.156, 6.391, 9.511], [2.156, 0.062, 0.126], [9.066, 1.942, 1.282], [10.568, 4.482, 5.399], [1.507, 8.659, 4.738], [7.743, 6.334, 3.332]], "Zr": [[1.969, 6.678, 1.971], [3.194, 0.828, 3.287], [1.236, 3.362, 2.518], [4.697, 4.477, 6.398]]}}, "structure_relaxed_by_dft": {"cubic_cell_side_angstrom": 10.56, "positions_angstrom": {"Al": [[7.576, 4.081, 5.358], [5.716, 1.897, 4.462], [4.366, 4.763, 3.392], [7.908, 9.982, 2.441], [9.942, 0.592, 9.281], [9.915, 5.583, 8.862], [10.143, 3.186, 7.847], [9.717, 8.534, 3.714], [7.413, 3.252, 8.186], [8.585, 8.344, 8.152], [6.783, 4.355, 1.155], [6.949, 8.842, 10.277], [2.312, 7.9, 9.866], [0.982, 1.524, 5.574], [10.158, 8.859, 0.48], [2.038, 6.503, 6.732], [3.193, 5.494, 9.058], [4.267, 7.594, 4.599], [1.449, 3.138, 9.733], [5.342, 7.09, 1.87], [3.975, 2.565, 0.372], [7.07, 9.136, 5.469], [6.106, 1.093, 1.383], [9.5, 6.947, 5.982]], "O": [[0.974, 7.817, 0.472], [8.601, 3.519, 1.075], [10.442, 1.789, 2.06], [6.674, 9.825, 1.208], [2.123, 7.042, 8.388], [5.405, 5.303, 2.035], [2.628, 7.746, 5.517], [8.844, 4.212, 8.537], [5.779, 2.886, 1.103], [4.889, 0.952, 10.545], [0.678, 5.917, 5.75], [8.177, 5.511, 1.974], [9.057, 6.92, 4.096], [0.458, 3.199, 6.278], [2.913, 9.494, 9.839], [9.063, 4.946, 5.905], [3.073, 6.499, 0.143], [8.162, 9.453, 4.072], [3.155, 2.509, 1.993], [6.507, 9.985, 9.074], [5.476, 8.605, 5.172], [9.541, 5.983, 10.466], [5.786, 7.443, 0.187], [6.771, 7.516, 2.797], [6.659, 4.21, 6.893], [5.297, 0.951, 2.973], [0.006, 8.505, 5.414], [9.283, 10.191, 7.901], [6.986, 5.325, 4.318], [4.428, 0.403, 7.923], [0.345, 1.981, 8.829], [0.492, 3.789, 0.569], [4.871, 5.941, 8.55], [3.887, 7.562, 2.806], [8.665, 2.137, 7.354], [4.775, 3.441, 4.461], [0.507, 10.28, 10.367], [4.36, 5.868, 4.834], [9.988, 0.752, 5.586], [0.272, 5.563, 2.11], [2.684, 4.963, 2.845], [8.817, 1.214, 10.422], [2.145, 1.025, 6.751], [9.455, 9.154, 2.044], [7.301, 0.135, 6.229], [8.777, 8.778, 9.983], [3.162, 3.874, 9.885], [7.834, 1.216, 2.169], [0.752, 4.487, 8.614], [6.724, 4.993, 10.076], [7.151, 7.411, 8.79], [4.393, 0.945, 5.266], [2.063, 10.112, 4.496], [1.815, 2.099, 4.123], [2.968, 5.122, 7.189], [7.297, 2.506, 4.756], [10.45, 3.936, 3.907], [6.317, 2.119, 8.812], [1.019, 8.024, 3.293], [8.119, 8.054, 6.407], [2.389, 1.617, 10.289], [4.132, 2.784, 7.046], [9.813, 7.0, 7.814], [2.477, 10.4, 1.708]], "Si": [[3.724, 1.245, 6.746], [9.681, 4.928, 1.098], [8.762, 0.649, 6.62], [5.568, 0.71, 9.019], [6.139, 6.36, 9.468], [2.148, 0.058, 0.137], [9.051, 1.922, 1.29], [10.541, 4.47, 5.374], [1.493, 8.666, 4.739], [7.726, 6.325, 3.323]], "Zr": [[1.962, 6.673, 1.967], [3.201, 0.83, 3.293], [1.238, 3.346, 2.514], [4.69, 4.502, 6.396]]}}, "run_times": ["melt and quench on the learned potential PET-MAD-S 1.6 (with VASP's single points, to correct its pressure), 6 runs (97 to 102 atoms): 6,141 to 10,035 s each on 4 vCPUs (AMD EPYC).", "r²SCAN+rVV10 relaxation in VASP, 6 runs (97 to 102 atoms): 238 to 469 s each on 16 vCPUs (AMD EPYC, Intel Xeon).", "r²SCAN response to a field in VASP, 4 runs (97 to 102 atoms): 707 to 1,367 s each on 16 vCPUs (AMD EPYC, Intel Xeon).", "r²SCAN+rVV10 force constants in VASP, 4 runs (97 to 102 atoms): 519 to 1,084 s each on 16 vCPUs (AMD EPYC).", "r²SCAN+rVV10 elastic constants in VASP, 6 runs (97 to 102 atoms): 589 to 1,252 s each on 16 vCPUs (AMD EPYC, Intel Xeon).", "HSE06 levels in VASP, 4 runs (97 to 102 atoms): 127 to 173 s each on 16 vCPUs (AMD EPYC, Intel Xeon).", "r²SCAN optical spectrum in VASP, 4 runs (97 to 102 atoms): 322 to 684 s each on 16 vCPUs (AMD EPYC, Intel Xeon)."]}